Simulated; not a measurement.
{"formula": "Sc8Ni2Au", "space_group": "C2/m", "property": "Bader charges", "method": {"name": "r²SCAN, with Bader's analysis of the density", "program": "our DFT code", "known_error": "In our tests on over 100 crystals, our DFT code's and VASP's mean charges of an element differed by 0.01 e in the median, and by about 0.3 e at most, in perchlorates, where our DFT code's match a calculation with all the electrons."}, "notes": ["Sites are numbered by element in the order of the structure's list, and are given only where an element's atoms differ by 0.05 e or more.", "A Bader charge is not an oxidation state: in a salt it's usually smaller, and in an alloy it also counts how the atoms share the space.", "Our own script averages the atoms' charges, and gives any maximum of the density on a bond between two like atoms of a non-metal or metalloid to those atoms.", "Electrons between the atoms, as in an electride, count as an atom's unless the density has a maximum there.", "The values leave out spin–orbit coupling.", "The remaining notes are on the crystal's structure and ground state.", "r²SCAN can give a metal moments that are too large, or that the real one lacks, and can choose the wrong order."], "structure": {"cell": {"a": 16.517, "b": 3.362, "c": 8.415, "beta": 101.8}, "sites": [["Sc", "4i", 0.1581, 0, 0.5026], ["Sc", "4i", 0.1818, 0, 0.8811], ["Sc", "4i", 0.3705, 0, 0.8352], ["Sc", "4i", 0.4697, 0, 0.3011], ["Ni", "4i", 0.2534, 0, 0.2791], ["Au", "2a", 0, 0, 0]], "relaxed_in": "r²SCAN", "starting_structure": "a calculated one from the Alexandria database"}, "values": {"mean_charges_e": {"Sc": 0.93, "Ni": -2.52, "Au": -2.42}, "charges_of_unlike_sites_e": {"Sc1": 1.23, "Sc2": 0.9, "Sc3": 1.1, "Sc4": 0.5}, "mean_basin_volumes_Å3": {"Sc": 17.0, "Ni": 28.3, "Au": 35.9}}, "ground_state": {"method": "r²SCAN", "program": "our DFT code", "energy_above_hull_meV_per_atom": 97, "magnetic_order": "antiferromagnetic"}, "run_times": {"this_property": ["Our DFT code, r²SCAN single point with Bader charges (11 atoms, 450 k-points, spin-polarised): 5.5 min on 16 vCPUs (Intel Xeon)."]}}